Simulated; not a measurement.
{"formula": "TaTc", "space_group": "Pm-3m", "property": "orbital make-up of the electronic states", "method": {"name": "r²SCAN, with Löwdin's projections of the states", "program": "our DFT code", "known_error": "In our tests on 61 crystals, our DFT code and VASP agreed within 0.05 eV on a centre and 1 point on a share nine times in ten, but another choice of orbitals often changes a share by 10 to 60% of itself, and typically moves a centre by 0.1 eV, or by 0.3 for an early metal's d and 0.7 for a metal's p."}, "notes": ["Our DFT code projects the states on free atoms' orbitals, made orthogonal by Löwdin's method, and our own script averages over energy, so counts and shares are approximate.", "A shell's centre is the mean energy of the middle 80% of its filled states, over all its element's atoms, and its marks are the means around their 10% and 90% points. Its count includes its share of the bonds, so a formally empty shell has one too.", "Energies are from the Fermi level, and states are counted down to −12 eV, or −17 for Ta 5d. A shell may have gaps between its marks, so its centre is a mean and needn't be a level. Weight in a distant band can pull a mark far out, and the centre too.", "Densities of states are of both spins, and are converged to about 5%, except beside narrow peaks and in dips. Those at the Fermi level are averaged over about 0.1 eV, so beside a steep edge they take in its tail.", "The rest of the states lies in shells that aren't named, such as most elements' outer s, or in no orbital, as between the atoms. Most metals' empty p shells aren't projected on, so their neighbours' counts and shares take in part of that weight.", "These states are calculated without spin–orbit coupling, which would split Ta 5d."], "values": {"filled_shells": {"Ta 5d": {"electrons_per_atom": 3.8, "centre_eV": -3.05, "lower_mark_eV": -4.9, "upper_mark_eV": -1.3}, "Tc 4d": {"electrons_per_atom": 6.2, "centre_eV": -2.79, "lower_mark_eV": -4.8, "upper_mark_eV": -1.1}}, "states_at_the_fermi_level_per_eV_per_atom": 0.21, "mean_states_per_eV_per_atom_in_ranges_from_the_fermi_level": {"−1.5 to 0 eV": 0.56, "−0.3 to 0 eV": 0.23, "0 to 0.3 eV": 0.21, "0 to 1.5 eV": 0.52}, "shares_at_the_fermi_level_percent": {"Tc 4d": 37, "Ta 5d": 35, "the rest": 28}, "states_at_the_fermi_level_per_eV_per_atom_of_its_element": {"Ta 5d": 0.15, "Tc 4d": 0.16}}, "structure": {"cell": {"a": 3.171}, "sites": [["Ta", "1a", 0, 0, 0], ["Tc", "1b", 0.5, 0.5, 0.5]], "relaxed_in": "r²SCAN", "starting_structure": "a measured one from the Crystallography Open Database"}, "ground_state": {"method": "r²SCAN", "program": "our DFT code", "energy_above_hull_meV_per_atom": 0, "magnetic_order": "none"}, "notes_on_the_results": {"notes": ["Within 1.5 eV of the Fermi level the density of states, per eV and atom and averaged over about 0.1 eV, is highest (1.51) at the lower end of that range. Within 1.5 eV of the Fermi level it is lowest (0.21) at +0.10 eV."]}, "run_times": {"this_property": ["Our DFT code, r²SCAN single point with density of states (2 atoms, 11×11×11 k-mesh, 21×21×21 k-mesh for the density of states): 5 s on 4 vCPUs (AMD EPYC)."]}}